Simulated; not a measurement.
{"material": "amorphous Si₂₂Ge₂₀Te₅₈", "nominal_atomic_percent": {"Ge": 20.0, "Si": 22.0, "Te": 58.0}, "how_its_cells_were_made": "A learned potential (a NEP) cooled 6 melts of about 100 atoms (starting temperature 1200 K) at 0.7 K/ps, under 0.3 GPa, and another, PET-MAD, annealed them. VASP, in r²SCAN+rVV10 without spin, then relaxed each glass's atoms and volume at 0 K. The melts were cooled under a load, which was chosen to bring six trial glasses near their measured densities. So fast a quench leaves more disorder than a real glass has, and the composition may really crystallise or unmix.", "cell": "Number 6 of 6. One cell's values scatter about the glass's.", "atoms_in_the_cell": {"Ge": 20, "Si": 22, "Te": 58}, "structure": {"method": "A learned potential's quench, last relaxed in r²SCAN+rVV10 by our DFT code.", "cubic_cell_side_angstrom": 14.852, "positions_angstrom": {"Ge": [[2.5, 13.45, 5.31], [9.1, 1.26, 8.32], [11.79, 3.61, 11.17], [13.71, 9.48, 14.33], [1.65, 5.93, 7.88], [4.54, 9.36, 7.93], [0.84, 6.43, 0.73], [12.07, 4.45, 2.37], [1.33, 1.74, 7.05], [3.05, 14.84, 11.37], [13.35, 13.68, 8.44], [9.2, 3.74, 8.16], [3.55, 4.27, 7.44], [1.61, 10.71, 2.62], [12.45, 4.26, 6.47], [14.5, 12.24, 12.97], [6.32, 10.74, 6.94], [7.29, 12.57, 8.23], [0.99, 13.38, 11.25], [11.34, 8.01, 5.35]], "Si": [[2.35, 0.96, 9.13], [6.39, 0.24, 13.82], [8.74, 11.23, 4.01], [3.12, 9.12, 6.0], [11.4, 1.36, 5.08], [0.37, 13.69, 0.91], [6.18, 10.0, 11.1], [13.35, 11.18, 11.06], [3.02, 1.62, 0.5], [8.07, 9.66, 5.7], [4.74, 9.39, 4.31], [3.2, 3.87, 1.36], [14.52, 7.7, 11.07], [5.08, 6.54, 1.35], [5.09, 7.26, 8.89], [7.25, 9.17, 14.65], [13.88, 5.51, 14.17], [9.41, 2.35, 4.35], [9.13, 13.46, 4.75], [8.38, 3.25, 11.74], [10.71, 10.33, 3.19], [9.07, 11.83, 0.14]], "Te": [[0.45, 11.53, 9.41], [3.84, 8.72, 2.02], [6.73, 2.72, 13.64], [11.4, 11.67, 1.15], [10.3, 7.85, 2.94], [5.22, 10.03, 13.48], [6.99, 7.65, 10.52], [14.71, 8.69, 1.96], [9.67, 12.69, 7.13], [12.15, 7.23, 14.59], [13.39, 14.31, 14.13], [1.11, 8.74, 12.86], [14.36, 12.34, 2.85], [3.04, 6.6, 10.14], [11.36, 14.09, 3.78], [11.75, 1.26, 7.61], [14.48, 7.67, 8.56], [8.11, 11.59, 10.54], [1.86, 12.05, 14.53], [6.83, 8.01, 4.21], [2.18, 6.91, 5.38], [4.94, 0.08, 1.06], [13.32, 2.65, 4.11], [3.19, 2.62, 5.43], [12.4, 10.39, 5.05], [5.66, 5.73, 6.99], [14.42, 5.23, 11.72], [14.66, 0.61, 10.14], [9.81, 1.31, 10.92], [3.42, 13.63, 7.94], [7.26, 10.99, 1.8], [13.44, 6.57, 5.41], [9.97, 4.86, 12.79], [0.06, 14.61, 5.97], [5.47, 13.9, 11.82], [5.34, 4.4, 2.66], [11.19, 5.23, 9.01], [11.66, 12.94, 10.81], [7.57, 0.55, 4.35], [8.78, 14.27, 14.37], [1.22, 4.68, 2.68], [3.95, 10.64, 10.13], [3.31, 5.75, 14.4], [9.72, 3.12, 2.0], [13.21, 3.29, 0.11], [14.72, 3.76, 8.0], [2.22, 1.94, 13.0], [1.37, 10.88, 5.56], [1.35, 0.76, 2.19], [6.04, 14.85, 7.97], [9.26, 9.84, 13.34], [3.86, 2.87, 9.63], [8.91, 4.48, 5.61], [9.52, 8.28, 7.24], [7.14, 4.17, 9.75], [12.26, 8.93, 11.13], [5.31, 11.87, 4.77], [7.38, 6.73, 0.32]]}}, "density": {"method": "The volume that VASP's r²SCAN+rVV10 gave after the learned potential's quench.", "known_error": "It was about 4% under the measured density in 32 chalcogenide glasses and films.", "g_per_cm3": 4.8}, "thermal_conductivity": {"method": "Calculated by the harmonic theory of Allen and Feldman, in r²SCAN+rVV10 without spin, by our plane-wave PAW DFT code. That relaxed the cell's atoms again at its volume, to 0.003 eV/Å, and found its force constants by perturbation theory, at 300 eV and Γ. They were interpolated to 4×4×4 wavevectors. The long-ranged forces of the Born charges are left out in this cell, where the filled and empty levels at that k-point, which may be a defect's, lie within 0.5 eV, and the levels there are smeared by 0.05 eV. A mode's diffusivity sums its couplings to the others by the heat flux, and we gave that sum's delta function a Gaussian's standard deviation of 0.34 meV, which is four spacings of the lower half of the modes. The modes have Bose–Einstein statistics, and the structure is frozen at every temperature. Anharmonicity, the long free paths of sound waves, any electrons' heat and a film's interfaces are left out.", "known_error": "It usually reads low, and it failed its check on changes. For about 35 chalcogenide glasses and films at room temperature, it gave a median of about 0.75 of the measured value, and 0.6 to 1.15 for eight in ten. Most bulk selenides read about 0.7, as did Ge₂Sb₂Te₅, the best-measured film, while one laboratory's films and two Te-rich glasses mostly read high. It followed the changes among bulk Ge–Ga–Se glasses, but among like tellurides it did worse than assuming none. Other temperatures are unchecked, and many such glasses soften or crystallise below 600 K.", "at_300_k_w_per_m_k": 0.133, "along_x_y_and_z_at_300_k_w_per_m_k": [0.118, 0.145, 0.135], "by_temperature_w_per_m_k": {"100 K": 0.123, "150 K": 0.128, "200 K": 0.131, "250 K": 0.132, "300 K": 0.133, "400 K": 0.134, "500 K": 0.134, "600 K": 0.134}}, "run_times": ["r²SCAN+rVV10 relaxation, perturbation theory and Allen–Feldman sums in our DFT code (100 atoms): 969 s on 16 vCPUs (AMD EPYC)."]}